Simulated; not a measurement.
{"formula": "RbKNaCl3", "space_group": "P2_1/m", "property": "electric field gradients and quadrupole couplings", "method": {"name": "r²SCAN+rVV10", "program": "dft", "known_error": "In our tests on 74 crystals, 83 quadrupole couplings of various elements lay typically 10% from the measured ones, and within 25% four times in five, though small ones can be far off."}, "notes": ["The gradients are for atoms at rest. Vzz is the tensor's principal value of largest size. A coupling is the size of eQVzz/h, for the isotope's tabulated quadrupole moment Q (Stone, IAEA, INDC(NDS)-0833, 2021). A site's number counts its element's sites in the structure's order.", "The remaining notes are on the crystal's structure and ground state.", "The gap of a halide in r²SCAN+rVV10 is typically 25 to 35% too narrow, by our tests."], "structure": {"cell": {"a": 7.548, "b": 4.301, "c": 11.065, "beta": 102.27}, "sites": [["Rb", "2e", 0.1511, 0.25, 0.183], ["K", "2e", 0.7373, 0.25, 0.4486], ["Na", "2e", 0.3726, 0.25, 0.8601], ["Cl", "2e", 0.0603, 0.25, 0.6755], ["Cl", "2e", 0.5464, 0.25, 0.6697], ["Cl", "2e", 0.7231, 0.25, 0.0182]], "relaxed_in": "r²SCAN+rVV10", "starting_structure": "a calculated one from the Alexandria database"}, "values": {"sites": {"Rb": {"Vzz_1e21_V_per_m2": 1.61, "asymmetry": 0.23, "isotope": "87Rb", "quadrupole_coupling_size_MHz": 5.19, "highest_NQR_line_MHz": 2.62}, "K": {"Vzz_1e21_V_per_m2": -0.83, "asymmetry": 0.23, "isotope": "39K", "quadrupole_coupling_size_MHz": 1.21, "highest_NQR_line_MHz": 0.612}, "Na": {"Vzz_1e21_V_per_m2": 0.45, "asymmetry": 0.56, "isotope": "23Na", "quadrupole_coupling_size_MHz": 1.13, "highest_NQR_line_MHz": 0.595}, "Cl1": {"Vzz_1e21_V_per_m2": 1.13, "asymmetry": 0.71, "Vzz_axis": "at 26° to its shortest bond (to Na)", "isotope": "35Cl", "quadrupole_coupling_size_MHz": 2.22, "highest_NQR_line_MHz": 1.2}, "Cl2": {"Vzz_1e21_V_per_m2": -1.38, "asymmetry": 0.33, "Vzz_axis": "at 79° to its shortest bond (to Na)", "isotope": "35Cl", "quadrupole_coupling_size_MHz": 2.72, "highest_NQR_line_MHz": 1.38}, "Cl3": {"Vzz_1e21_V_per_m2": -1.11, "asymmetry": 0.1, "Vzz_axis": "at 72° to its shortest bond (to Na)", "isotope": "35Cl", "quadrupole_coupling_size_MHz": 2.19, "highest_NQR_line_MHz": 1.1}}}, "ground_state": {"method": "r²SCAN+rVV10", "program": "dft", "energy_above_hull_meV_per_atom": 30, "magnetic_order": "none"}, "notes_on_the_results": {"notes": ["By Löwdin's projections, Cl1's p orbital along the axis of Vzz holds 1.93 electrons, and the two across it 1.94 each on average; Cl2's p orbital along the axis of Vzz holds 1.94 electrons, and the two across it 1.93 each on average; Cl3's p orbital along the axis of Vzz holds 1.94 electrons, and the two across it 1.93 each on average. These counts move charge from anions to cations, so they compare only between sites with like neighbours, and to about 0.03 electron. In our tests an imbalance of under 0.2 electron followed the gradient poorly."]}, "run_times": {"this_property": ["r²SCAN+rVV10 single point with electric field gradients (12 atoms, 120 k-points): 17 s on 16 vCPUs (Intel Xeon).", "r²SCAN+rVV10 single point (12 atoms, 120 k-points): 13 s on 16 vCPUs (Intel Xeon).", "Together these used 8.0 vCPU-minutes."]}}